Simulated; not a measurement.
{"formula": "Mn2(HPO3)F2", "space_group": "Pnma", "property": "dielectric response", "method": {"name": "r²SCAN+U (U = 1.7 eV on Mn) finite displacements for the vibrations and the Born charges, by forces and Berry phases, and HSE06 perturbation theory for the electronic permittivity, at 0 K, in its magnetic order", "program": "dft", "known_error": "In our tests of this method on magnetic insulators in which HSE06 gave a value, most of them with a U, the electronic permittivity was typically 5% from the measured one (12 crystals, whose mean errors reached 10%), and the static one typically 7% (15, many measured at room temperature, whose mean errors reached 21%), but no tested crystal was molecular or hydrogen-bonded."}, "notes": ["Perturbation theory here doesn't take r²SCAN with spin, so the electronic permittivity is HSE06's, on the same structure.", "Harmonic stretches of bonds to H lie several per cent above the real ones.", "Any group that turns in the real crystal, and would add to the static permittivity, is held here in one orientation.", "The indices and the reflectance, at normal incidence, hold well below the gap and above the vibrations, and the polarisability is by Clausius and Mossotti's relation. A single permittivity is a mean over directions, and the single index and the reflectance follow from the mean electronic permittivity. The principal indices are listed lowest first, and the birefringence is their spread.", "Tensors have x along a and y in the plane of a and b, and a Born tensor is that of the atom at its site's listed position, with a row for each direction of the field. An element's sites are numbered in the structure's order.", "The listed frequencies are harmonic, at Γ and transverse, with each degenerate set given once. Stability away from Γ wasn't calculated.", "The remaining notes are on the crystal's structure and ground state.", "In our tests on oxides of divalent Mn or Ni, the gap in r²SCAN with a U was mostly too narrow, by up to 1.8 eV.", "r²SCAN+U can choose the wrong magnetic order, or give one to a crystal that really has none."], "values": {"static_permittivity": 7.0, "electronic_permittivity": 2.63, "ionic_permittivity": 4.37, "refractive_index": 1.62, "principal_refractive_indices": [1.603, 1.617, 1.642], "birefringence": 0.039, "reflectance_below_the_gap": 0.056, "electronic_polarisability_Å3_per_formula_unit": 9.01, "static_permittivity_tensor": [[7.16, 0, 0], [0, 7.45, 0], [0, 0, 6.39]], "electronic_permittivity_tensor": [[2.62, 0, 0], [0, 2.7, 0], [0, 0, 2.57]], "born_charges_e": [{"site": "Mn", "mean": 2.4, "tensor": [[2.41, 0.14, -0.09], [0.04, 2.39, -0.05], [0.03, -0.12, 2.41]]}, {"site": "H", "mean": -0.19, "tensor": [[-0.17, 0, 0], [0, -0.19, 0], [0, 0, -0.2]]}, {"site": "P", "mean": 2.88, "tensor": [[3.07, 0, -0.55], [0, 3.47, 0], [-0.59, 0, 2.09]]}, {"site": "O1", "mean": -1.65, "tensor": [[-1.73, 0, 0.8], [0, -1.67, 0], [0.68, 0, -1.55]]}, {"site": "O2", "mean": -1.69, "tensor": [[-1.53, -0.51, 0.25], [-0.64, -2.27, 0.11], [0.11, -0.01, -1.27]]}, {"site": "F", "mean": -1.23, "tensor": [[-1.46, 0.02, 0.08], [-0.01, -0.92, 0.23], [0.05, 0.22, -1.32]]}], "infrared_active_frequencies_cm-1": [81, 99, 118, 127, 133, 144, 157, 169, 173, 192, 209, 218, 229, 251, 260, 277, 295, 304, 312, 319, 321, 357, 365, 370, 463, 467, 513, 580, 583, 969, 971, 1007, 1009, 1020, 1031, 1051, 1055, 2546, 2546], "permittivity_that_each_adds": [0.03, 0.1, 0.17, 0.01, 0.02, 0.03, 0.25, 0.32, 0.48, 0.01, 0.34, 0.32, 0.2, 0.04, 0.4, 0.02, 0.03, 0.09, 0.45, 0.52, 0.01, 0.0, 0.09, 0.02, 0.01, 0.01, 0.03, 0.03, 0.07, 0.03, 0.0, 0.0, 0.02, 0.02, 0.09, 0.01, 0.12, 0.0, 0.0], "other_optical_frequencies_cm-1": [71, 112, 118, 120, 122, 123, 129, 133, 136, 139, 143, 144, 152, 153, 160, 168, 173, 174, 186, 188, 204, 210, 223, 230, 233, 239, 244, 255, 255, 263, 263, 271, 279, 281, 286, 298, 302, 311, 320, 324, 381, 389, 392, 409, 417, 458, 465, 509, 513, 523, 572, 580, 973, 973, 1008, 1009, 1024, 1024, 1027, 1040, 1053, 1088, 1099, 1144, 2546, 2546], "highest_polar_longitudinal_frequency_cm-1": 2547}, "structure": {"cell": {"a": 7.586, "b": 10.234, "c": 5.53}, "sites": [["Mn", "8d", 0.0978, 0.0616, 0.2508], ["H", "4c", 0.2632, 0.25, 0.6865], ["P", "4c", 0.3356, 0.25, 0.9179], ["O", "4c", 0.1819, 0.25, 0.1012], ["O", "8d", 0.0518, 0.6265, 0.4419], ["F", "8d", 0.1547, 0.5453, 0.9277]], "relaxed_in": "r²SCAN+U (U = 1.7 eV on Mn)", "starting_structure": "a measured one from the Crystallography Open Database"}, "ground_state": {"method": "r²SCAN+U", "program": "dft", "energy_above_hull_meV_per_atom": 0, "magnetic_order": "antiferromagnetic"}, "notes_on_the_results": {"notes": ["Of the 4.37 that the ions add to the mean permittivity, 0.52 comes from the vibration at 319 cm⁻¹ (kinetic energy 76% F and 21% Mn), 0.48 from that at 173 cm⁻¹ (76% F and 15% Mn) and 0.45 from that at 312 cm⁻¹ (78% F and 20% Mn). The lowest vibration that adds 0.1 or more is at 118 cm⁻¹ (60% Mn, 23% O and 13% F), and adds 0.17. The polar vibrations' mean frequency, weighted by what each adds and taken over inverse squares, is 208 cm⁻¹.", "The lowest optical vibration's kinetic energy is 65% Mn, 18% F and 12% O, and the highest one's 97% H.", "The structure's symmetry forbids piezoelectricity.", "For comparison, the crystal was relaxed again and calculated wholly in PBEsol, with a U of 3.9 eV on Mn. Its volume there is 0.3% larger. Its gap on the k-mesh is then 4.55 eV. That gives a mean electronic permittivity of 2.87 and a static one of 7.53, with the lowest vibration at 67 cm⁻¹. That relaxation, and any run in PBEsol with phonons or Berry phases, count in this record's times, but not in its values."]}, "run_times": {"this_property": ["r²SCAN+U finite-difference Γ-point phonons with their ground state (36 atoms, 24 k-points, spin-polarised): 20 min on 16 vCPUs (Intel Xeon).", "r²SCAN+U single point with Berry-phase polarisation, 31 runs (36 atoms, 36 k-points, spin-polarised): 13 to 73 s each on 16 vCPUs (Intel Xeon), summing to 21 min.", "HSE06 single point (36 atoms, 8 k-points, spin-polarised): 50 s on 16 vCPUs (Intel Xeon).", "HSE06 DFPT permittivity and Born charges with their ground state (36 atoms, 8 k-points, further k-points of its own for the field's response, spin-polarised): 14 min on 32 vCPUs (Intel Xeon).", "PBEsol+U single point (36 atoms, 24 k-points, spin-polarised): 29 s on 4 vCPUs (AMD EPYC).", "PBEsol+U single point (36 atoms, 96 k-points, spin-polarised): 23 s on 16 vCPUs (AMD EPYC).", "PBEsol+U relaxation (36 atoms, 24 k-points, spin-polarised, 6 steps): 23 s on 16 vCPUs (AMD EPYC).", "PBEsol+U single point with band energies, 2 runs (36 atoms, 96 k-points, spin-polarised): 35 s (bands at 40 k-points) and 50 s (bands at 74 k-points) on 16 vCPUs (AMD EPYC).", "PBEsol+U DFPT Γ-point phonons, permittivity and Born charges with their ground state (36 atoms, 24 k-points, further k-points of its own for the field's response, spin-polarised): 2.2 min on 16 vCPUs (AMD EPYC).", "Together these used 20 vCPU-hours."]}}